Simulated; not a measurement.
{"formula": "C14H22O8P2S2", "space_group": "P-1", "property": "Bader charges", "method": {"name": "r²SCAN+rVV10, with Bader's analysis of the density", "program": "our DFT code", "known_error": "In our tests on over 100 crystals, our DFT code's and VASP's mean charges of an element differed by 0.01 e in the median, and by about 0.3 e at most, in perchlorates, where our DFT code's match a calculation with all the electrons."}, "notes": ["Sites are numbered by element in the order of the structure's list, and are given only where an element's atoms differ by 0.05 e or more.", "A Bader charge is not an oxidation state: in a salt it's usually smaller, and in an alloy it also counts how the atoms share the space.", "Our own script averages the atoms' charges, and gives any maximum of the density on a bond between two like atoms of a non-metal or metalloid to those atoms.", "The remaining notes are on the crystal's structure and ground state.", "In a crystal of molecules, the gap in r²SCAN+rVV10 was typically 35 to 45% narrower than by G₀W₀ in our tests."], "values": {"mean_charges_e": {"C": -0.17, "H": 0.19, "P": 3.66, "O": -1.46, "S": 1.25}, "charges_of_unlike_sites_e": {"C1": -0.01, "C2": -0.72, "C3": -0.03, "C4": -0.2, "C5": -0.03, "C6": -0.2, "C7": -0.01, "H1": 0.1, "H2": 0.66, "H3": 0.08, "H4": 0.67, "H5": 0.09, "H6": 0.09, "H7": 0.08, "H8": 0.1, "H9": 0.07, "H10": 0.1, "H11": 0.08, "O1": -1.48, "O2": -1.47, "O3": -1.53, "O4": -1.33}, "mean_basin_volumes_Å3": {"C": 11.2, "H": 5.3, "P": 3.5, "O": 17.7, "S": 17.1}}, "structure": {"cell": {"a": 6.693, "b": 8.678, "c": 8.713, "alpha": 73.9, "beta": 72.38, "gamma": 76.18}, "sites": [["C", "2i", 0.0293, 0.0468, 0.0434], ["C", "2i", 0.107, 0.9293, 0.8005], ["C", "2i", 0.2182, 0.114, 0.9708], ["C", "2i", 0.2368, 0.6516, 0.171], ["C", "2i", 0.2919, -0.0054, 0.737], ["C", "2i", 0.3019, 0.4173, 0.4392], ["C", "2i", 0.3469, 0.0876, 0.8215], ["H", "2i", 0.0892, 0.6153, 0.1771], ["H", "2i", 0.2033, -0.0003, 0.4044], ["H", "2i", 0.1512, 0.38, 0.4554], ["H", "2i", 0.1783, 0.5683, 0.7894], ["H", "2i", 0.2124, 0.7289, 0.2571], ["H", "2i", 0.2616, 0.1886, 0.0324], ["H", "2i", 0.3074, 0.7119, 0.045], ["H", "2i", 0.2809, 0.5218, 0.4924], ["H", "2i", 0.3952, 0.9738, 0.6196], ["H", "2i", 0.4106, 0.3156, 0.4916], ["H", "2i", 0.4898, 0.1411, 0.7672], ["P", "2i", 0.0473, 0.8172, 0.6797], ["O", "2i", 0.0316, 0.64, 0.7803], ["O", "2i", 0.1863, 0.1157, 0.3352], ["O", "2i", 0.2101, 0.828, 0.5164], ["O", "2i", 0.3805, 0.4602, 0.7902], ["S", "2i", 0.4226, 0.4726, 0.2225]], "relaxed_in": "r²SCAN+rVV10", "starting_structure": "a measured one from the Crystallography Open Database"}, "ground_state": {"method": "r²SCAN+rVV10", "program": "our DFT code", "energy_above_hull_meV_per_atom": 136, "magnetic_order": "none"}, "notes_on_the_results": {"notes": ["The remaining notes are on the crystal's structure and ground state.", "Its volume ends 6% smaller than in the measured structure from which it began. The calculation leaves out thermal and zero-point expansion."]}, "run_times": {"this_property": ["Our DFT code, r²SCAN+rVV10 single point with Bader charges (48 atoms, 96 k-points): 38 s on 16 vCPUs (AMD EPYC)."]}}